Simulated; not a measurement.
{"material": "amorphous SiO₂/largely crystalline HfO₂ with an oxide layer of 50% Ca and 50% La", "family": "dipole layers between amorphous silica and largely crystalline hafnia", "design": {"dopant": "Ca", "codopant": "La", "share": 50}, "added_cations_1e14_per_cm2": {"Ca": 3.63, "La": 3.63}, "method": "Learned potentials made this structure. NEP89 quenched the two films, and PET-MAD relaxed them, and then, with every mass set to 25 u, melted the middle of the stack at 5000 K, held it at 3200 K for 4.5 ps, cooled it to 1400 K in 9 ps and then to 100 K, and relaxed it. r²SCAN at 500 eV (PAW, Γ point, dipole correction) then relaxed it for up to 12 steps, towards 0.12 eV/Å. Atoms tagged 0 stayed where the potentials put them, and those tagged 2 moved as one body. The undoped stacks' and crystalline oxides' values were calculated beforehand in the DFT code, with the same PAW files. A threshold shift is the vacuum step of a blank, which is the same stack with a layer of HfO₂, less this stack's.", "check_against_measurements": "This method missed its check: for six elements, differences between mean shifts were 0.32 V off, where 0.25 was allowed and predicting no change gives 0.44. That supports a large change's direction, and not its size. The other quantities are unchecked. No measured shift was compared for Ca.", "limits": "There is no silicon channel, gate metal or fixed charge, and the layer was put at the interface by hand. The potentials have no explicit long-range electrostatics. PET-MAD's energies favour large dipoles more than r²SCAN's do, so it probably exaggerates differences between layers. The slab's free faces can set its gap. The melt's height is fixed by an assumed volume for each oxide, which the added thickness mostly repeats.", "note": "This is one small glass. Its step scatters from glass to glass by 0.6 to 1.2 V, depending on the layer, so only the mean of many is a prediction. A state's shares are as the DFT code divides it among the atoms, and another division would give other shares.", "zero_of_the_shifts": "The blank only adds HfO₂ to HfO₂, which should shift nothing, yet its vacuum step lies 0.26 ± 0.05 V from that of the stack with no layer, for an unknown cause. So the zero of these shifts is unsure by about that much, and those from the blank were mostly more negative than the measured ones.", "threshold_shift_of_all_cells_V": {"mean": -0.722, "standard_error": 0.076, "cells": 127, "mean_from_the_stack_with_no_layer": -0.454}, "r2SCAN": {"vacuum_step_hafnia_less_silica_eV": -0.395, "slab_gap_eV": 4.46, "highest_filled_state_shares": {"O": 0.93, "Si": 0.0, "Hf": 0.04, "Ca": 0.01, "La": 0.02}, "lowest_empty_state_shares": {"O": 0.57, "Si": 0.16, "Hf": 0.22, "Ca": 0.02, "La": 0.04}, "threshold_shift_V": -1.396, "largest_force_left_eV_per_angstrom": 0.357, "dopants": {"Ca": {"effective_coordination_number": 5.4, "oxygen_bond_angstrom": 2.374, "share_of_its_oxygens_on_Si": 0.35, "share_of_its_oxygens_on_Hf": 0.8}, "La": {"effective_coordination_number": 5.85, "oxygen_bond_angstrom": 2.456, "share_of_its_oxygens_on_Si": 0.43, "share_of_its_oxygens_on_Hf": 0.7}}, "Si_O_Si_bridges": 42, "oxygens_on_one_Si": 12, "O_O_bonds": 0}, "structure_from_the_learned_potentials": {"cell_angstrom": [10.5, 10.5, 29.0], "elements": "O O Si O Si O Si O O O O Si O Si O O Si O O O O O O Si O O O O Si O O O Si Si Si O O Si O O Si O Si O O Si Si O O Si O Si Si O Si Si O O O O O O O O O O O Si O O Si Si Hf O O Hf O Hf Hf O O O O O O Hf O Hf O O O O O Hf Hf O Hf Hf O O Hf Hf O O Hf Hf Hf O O Hf O Hf O O O O O O Hf Hf O O O Hf O Hf O O O O O O O O O O O O Hf O O O Hf Hf O O Ca O O O La La O Ca La O O La Ca Ca O O", "tags": "111000110001001010101111110011110111101001001100010100001011100110110101222222112212222211212222122111211211212111222212121211211121111121121121111111111111111111", "positions_angstrom": [[7.276, 2.894, 10.596], [3.286, 5.5, 10.099], [0.768, 4.266, 12.771], [10.055, 2.446, 9.075], [4.059, 4.326, 6.125], [10.076, 6.903, 7.917], [3.231, 6.088, 11.588], [8.362, 2.541, 13.168], [9.13, 8.247, 6.038], [6.52, 6.773, 7.88], [8.006, 0.011, 5.97], [4.244, 8.765, 10.713], [5.602, 4.932, 6.059], [1.937, 6.441, 5.817], [0.744, 7.574, 9.847], [5.473, 0.71, 6.708], [6.131, 5.382, 12.158], [7.048, 4.171, 8.112], [7.526, 9.715, 12.194], [9.766, 10.467, 7.823], [9.09, 0.366, 10.316], [5.542, 8.085, 10.0], [3.38, 9.636, 9.632], [3.028, 0.725, 9.54], [4.907, 3.546, 9.518], [9.45, 6.084, 11.176], [3.003, 5.303, 5.279], [2.064, 6.485, 7.442], [9.003, 10.035, 11.732], [4.591, 5.857, 12.434], [2.096, 3.4, 9.326], [6.13, 3.876, 12.74], [3.913, 1.186, 6.552], [9.647, 7.404, 10.324], [6.479, 3.961, 9.651], [4.687, 9.747, 11.937], [2.008, 5.434, 12.49], [9.46, 9.825, 6.333], [6.469, 5.343, 10.553], [7.665, 1.368, 8.165], [1.809, 9.397, 6.075], [8.269, 7.818, 9.556], [6.841, 5.403, 7.057], [6.835, 9.361, 8.084], [9.65, 8.484, 11.574], [0.876, 2.613, 10.013], [6.793, 7.977, 8.939], [0.389, 10.054, 5.549], [3.007, 0.001, 5.842], [4.56, 0.909, 12.077], [3.948, 2.685, 5.833], [3.475, 4.206, 9.157], [1.074, 7.456, 8.278], [0.328, 6.162, 5.512], [9.141, 1.09, 8.839], [9.542, 6.713, 6.39], [2.398, 8.913, 15.471], [3.537, 4.511, 7.606], [4.061, 1.397, 10.605], [6.076, 1.373, 12.424], [10.126, 5.167, 13.513], [3.166, 1.264, 7.997], [1.465, 8.93, 7.637], [0.538, 3.401, 11.385], [3.209, 7.698, 11.388], [2.218, 7.992, 5.313], [9.959, 0.05, 12.92], [7.089, 2.649, 12.239], [8.254, 5.712, 6.277], [1.548, 1.101, 10.186], [6.946, 0.243, 7.214], [3.889, 9.066, 16.079], [9.96, 8.883, 23.284], [2.956, 2.386, 21.715], [8.205, 4.79, 23.71], [8.209, 0.975, 22.195], [9.954, 2.388, 21.712], [4.707, 0.975, 22.198], [4.708, 5.462, 18.061], [8.485, 3.594, 19.341], [2.957, 7.633, 21.698], [1.208, 10.027, 23.716], [8.177, 1.161, 20.05], [8.211, 10.032, 23.716], [9.958, 5.106, 21.896], [6.459, 8.884, 23.288], [6.457, 10.36, 21.906], [1.21, 6.221, 22.178], [1.083, 3.163, 13.886], [7.136, 6.253, 13.052], [4.705, 10.031, 23.721], [0.952, 3.559, 19.302], [9.963, 7.634, 21.696], [2.959, 3.639, 23.296], [6.458, 3.642, 23.291], [8.206, 2.346, 23.667], [2.778, 2.44, 19.59], [9.956, 3.64, 23.294], [9.96, 10.36, 21.9], [8.4, 8.888, 19.468], [4.84, 0.043, 18.401], [9.151, 6.896, 13.082], [4.709, 2.344, 23.672], [1.16, 8.836, 19.264], [6.533, 7.959, 19.524], [1.208, 0.974, 22.194], [8.06, 5.217, 18.241], [9.926, 9.104, 16.854], [1.208, 7.585, 23.654], [9.973, 7.72, 19.577], [1.208, 4.784, 23.712], [1.375, 5.258, 18.306], [4.863, 4.773, 16.223], [4.713, 6.579, 19.945], [6.458, 5.107, 21.89], [8.211, 7.591, 23.649], [6.453, 2.386, 21.711], [2.96, 5.104, 21.898], [3.008, 7.923, 19.552], [8.209, 6.224, 22.176], [6.531, 6.615, 17.859], [4.71, 4.788, 23.712], [8.098, 6.445, 20.06], [2.958, 8.882, 23.286], [1.224, 1.134, 20.029], [9.695, 9.542, 14.936], [1.204, 2.341, 23.668], [8.146, 4.579, 16.379], [6.122, 4.251, 18.866], [4.722, 1.496, 20.04], [6.46, 7.637, 21.697], [9.951, 6.158, 18.25], [9.885, 1.538, 17.71], [3.296, 4.134, 18.67], [0.153, 7.802, 14.126], [8.121, 0.306, 15.333], [4.712, 7.59, 23.649], [4.879, 7.962, 15.426], [6.646, 2.496, 19.595], [2.958, 10.358, 21.902], [8.12, 8.106, 14.511], [6.305, 9.282, 18.002], [4.708, 6.223, 22.177], [9.945, 2.203, 19.545], [3.488, 9.093, 17.726], [4.665, 9.17, 19.947], [8.171, 10.429, 17.718], [1.342, 6.435, 20.077], [1.205, 5.051, 16.366], [3.194, 1.424, 17.914], [1.237, 10.413, 17.39], [1.907, 6.612, 15.01], [3.643, 1.245, 13.31], [6.538, 6.243, 15.431], [9.447, 2.674, 15.229], [2.921, 6.616, 17.92], [0.454, 0.668, 15.286], [6.419, 9.726, 14.152], [1.453, 1.032, 13.314], [4.598, 2.461, 16.26], [4.639, 0.038, 16.042], [6.219, 1.552, 17.88]]}, "structure_after_r2SCAN": {"cell_angstrom": [10.5, 10.5, 29.0], "elements": "O O Si O Si O Si O O O O Si O Si O O Si O O O O O O Si O O O O Si O O O Si Si Si O O Si O O Si O Si O O Si Si O O Si O Si Si O Si Si O O O O O O O O O O O Si O O Si Si Hf O O Hf O Hf Hf O O O O O O Hf O Hf O O O O O Hf Hf O Hf Hf O O Hf Hf O O Hf Hf Hf O O Hf O Hf O O O O O O Hf Hf O O O Hf O Hf O O O O O O O O O O O O Hf O O O Hf Hf O O Ca O O O La La O Ca La O O La Ca Ca O O", "tags": "111000110001001010101111110011110111101001001100010100001011100110110101222222112212222211212222122111211211212111222212121211211121111121121121111111111111111111", "positions_angstrom": [[7.286, 2.905, 10.513], [3.29, 5.606, 10.009], [0.952, 4.25, 12.766], [10.055, 2.446, 9.075], [4.059, 4.326, 6.125], [10.076, 6.903, 7.917], [3.299, 6.124, 11.516], [8.449, 2.455, 12.999], [9.13, 8.247, 6.038], [6.52, 6.773, 7.88], [8.006, 0.011, 5.97], [4.283, 8.84, 10.751], [5.602, 4.932, 6.059], [1.937, 6.441, 5.817], [0.739, 7.607, 9.84], [5.473, 0.71, 6.708], [6.251, 5.475, 12.048], [7.048, 4.171, 8.112], [7.479, 9.85, 12.027], [9.766, 10.467, 7.823], [9.172, 0.348, 10.286], [5.572, 8.137, 10.04], [3.389, 9.627, 9.629], [3.049, 0.713, 9.517], [4.891, 3.612, 9.558], [9.569, 6.033, 11.184], [3.003, 5.303, 5.279], [2.064, 6.485, 7.442], [9.01, 10.014, 11.688], [4.672, 5.836, 12.328], [2.09, 3.438, 9.343], [6.34, 3.995, 12.699], [3.913, 1.186, 6.552], [9.646, 7.366, 10.335], [6.473, 3.985, 9.62], [4.612, 9.898, 11.958], [2.106, 5.447, 12.421], [9.46, 9.825, 6.333], [6.532, 5.394, 10.449], [7.665, 1.368, 8.165], [1.809, 9.397, 6.075], [8.268, 7.768, 9.547], [6.841, 5.403, 7.057], [6.835, 9.361, 8.084], [9.584, 8.438, 11.575], [0.891, 2.6, 10.016], [6.793, 7.977, 8.939], [0.389, 10.054, 5.549], [3.007, 0.001, 5.842], [4.566, 1.062, 11.99], [3.948, 2.685, 5.833], [3.462, 4.247, 9.156], [1.074, 7.456, 8.278], [0.328, 6.162, 5.512], [9.141, 1.09, 8.839], [9.542, 6.713, 6.39], [2.39, 9.557, 14.83], [3.537, 4.511, 7.606], [4.148, 1.421, 10.467], [6.067, 1.5, 12.382], [10.19, 4.998, 13.457], [3.166, 1.264, 7.997], [1.465, 8.93, 7.637], [0.625, 3.322, 11.435], [3.289, 7.74, 11.448], [2.218, 7.992, 5.313], [10.005, -0.037, 12.866], [7.162, 2.69, 12.143], [8.254, 5.712, 6.277], [1.583, 1.095, 10.166], [6.946, 0.243, 7.214], [3.825, 9.649, 15.549], [10.03, 9.452, 22.728], [3.026, 2.955, 21.159], [8.275, 5.359, 23.155], [8.278, 1.545, 21.64], [10.024, 2.957, 21.156], [4.777, 1.545, 21.643], [4.727, 5.974, 17.551], [8.528, 4.157, 18.816], [3.026, 8.202, 21.143], [1.278, 10.597, 23.16], [8.265, 1.728, 19.541], [8.281, 10.601, 23.16], [10.028, 5.675, 21.34], [6.528, 9.454, 22.732], [6.526, 10.929, 21.35], [1.279, 6.79, 21.623], [1.437, 3.187, 13.863], [7.227, 6.445, 12.841], [4.774, 10.6, 23.165], [1.024, 4.104, 18.785], [10.033, 8.203, 21.14], [3.028, 4.208, 22.741], [6.527, 4.211, 22.736], [8.276, 2.915, 23.112], [2.874, 3.008, 19.049], [10.026, 4.209, 22.738], [10.029, 10.929, 21.344], [8.377, 9.419, 19.089], [4.932, 0.63, 17.769], [9.334, 6.851, 13.13], [4.779, 2.913, 23.116], [1.278, 9.44, 18.956], [6.559, 8.492, 18.973], [1.278, 1.544, 21.638], [8.11, 5.756, 17.706], [10.045, 9.313, 16.899], [1.278, 8.154, 23.098], [10.027, 8.314, 18.891], [1.278, 5.353, 23.156], [1.423, 5.781, 17.817], [4.573, 5.397, 15.642], [4.768, 7.124, 19.384], [6.528, 5.676, 21.335], [8.28, 8.161, 23.094], [6.523, 2.956, 21.156], [3.03, 5.673, 21.342], [3.07, 8.488, 19.028], [8.278, 6.794, 21.621], [6.548, 7.113, 17.31], [4.779, 5.357, 23.156], [8.155, 6.981, 19.469], [3.027, 9.451, 22.73], [1.299, 1.71, 19.473], [9.849, 9.572, 14.871], [1.273, 2.91, 23.113], [8.176, 5.1, 15.841], [6.175, 4.739, 18.221], [4.778, 2.049, 19.454], [6.53, 8.206, 21.142], [10.024, 6.613, 17.686], [9.903, 2.08, 17.255], [3.35, 4.78, 18.359], [0.317, 7.796, 14.078], [8.313, 0.401, 15.181], [4.781, 8.16, 23.094], [4.746, 8.416, 15.023], [6.708, 3.032, 19.05], [3.028, 10.928, 21.347], [8.277, 8.218, 14.4], [6.342, 9.763, 17.394], [4.778, 6.792, 21.621], [9.998, 2.819, 19.072], [3.437, 9.693, 17.181], [4.728, 9.742, 19.343], [8.229, 10.935, 17.452], [1.391, 7.008, 19.518], [1.529, 5.328, 15.906], [3.221, 2.054, 17.306], [1.288, 11.0, 17.179], [2.484, 6.956, 14.784], [3.61, 1.656, 13.085], [6.516, 6.575, 15.02], [9.498, 2.917, 15.029], [2.945, 7.19, 17.352], [0.417, 0.872, 15.103], [6.599, 9.992, 14.094], [1.508, 0.906, 13.198], [3.719, 2.99, 15.117], [4.662, 0.56, 15.501], [6.456, 1.961, 17.419]]}, "run_times": ["melt and quench of 2 cells with the learned potential PET-MAD, 64 runs (162 atoms): 2,109 to 5,651 s each on 4 vCPUs (AMD EPYC, Intel Xeon).", "r²SCAN relaxation, 128 runs (162 atoms): 99 to 1,797 s each on 16 vCPUs (AMD EPYC, Intel Xeon).", "HSE06 single point, 4 runs (162 atoms): 420 to 709 s each on 16 vCPUs (AMD EPYC)."]}